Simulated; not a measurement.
{"material": "amorphous Si₂₂Ge₁₉Se₄₅S₁₄", "family": "infrared chalcogenide glasses", "design": {"base": "Se", "second": "Si", "second_percent": 22, "third": "Ge", "third_percent": 19, "fourth": "S", "fourth_percent": 14}, "nominal_atomic_percent": {"Ge": 19.0, "S": 14.0, "Se": 45.0, "Si": 22.0}, "method": "One cell of this glass, which learned potentials quenched from the melt and DFT then relaxed. One cell's values scatter about the glass's. The melts were cooled under a load, which was chosen to bring six trial glasses near their measured densities. So fast a quench leaves more disorder than a real glass has, and the composition may really crystallise or unmix. VASP then calculated the cells in r²SCAN+rVV10 at one k-point, without spin. A cell counts as relaxed if no force is over 0.15 eV/Å. A learned potential proposes how the ions follow a strain or a field, and directions in which it slides are pinned. That can leave one cell's modulus a fifth too high. The moduli are Voigt's averages, an upper bound. Neighbours are counted within 0.4 Å of the sum of their covalent radii but not across four-membered rings, and their means are over the atoms. The mean bond length averages each kind of bond's median. The formation energy is from the elements' crystals and molecules, whose runs had their own cutoff and k-meshes, with no correction. The electrons' responses are plain r²SCAN's. The spectrum is of independent electrons on a finer mesh, with the empty bands raised by HSE06's shift. Tauc's line is fitted where α is 100,000 to 400,000 per cm. The index is at 1550 nm, from that spectrum alone. The index leaves out the defects' absorption, below the Tauc gap or under 0.25 eV in r²SCAN. A nearly gapless cell's index can be a fifth from the others'.", "check_against_measurements": {"summary": "Against measurements on chalcogenide films and glasses, this method's mean error, and its root-mean-square error in a change, were: density 3% low and 4% (32 cases, and 1 with no value); Young's modulus 14% low and 20% (32 cases); index 7% high and 11% (18 cases); dielectric constant κ 4% high and 24% (8 cases, and 2 with no value); Tauc gap 22% low and 29% (27 cases). Over amorphous materials of all sorts, they were 1% high and 2% for 50 bond lengths, and 1% high and 13% for 53 coordination numbers. Between like materials the Tauc gap did no better than predicting no change. There were too few cases to judge dielectric constant κ. No formation energy or thermal conductivity was compared.", "properties": {"density": {"bar": "met", "least_change_taken_as_resolved": "10%"}, "Young's modulus": {"bar": "missed, with an error in a change of 20%, against a bar of 13% and 44% for predicting no change", "least_change_taken_as_resolved": "22%"}, "refractive index": {"bar": "missed, with an error in a change of 11%, against a bar of 3.5% and 22% for predicting no change", "least_change_taken_as_resolved": "13%"}, "mean bond length": {"bar": "missed, with an error in a change of 2.7% among films, against a bar of 2% and 22% for predicting no change", "least_change_taken_as_resolved": "4%"}, "mean coordination number": {"bar": "missed, with an error in a change of 13% (15% among films), against a bar of 10% and 69% for predicting no change", "least_change_taken_as_resolved": "17%"}}, "failed": {"Tauc gap, between like materials": "an error in a change of 29%, against a bar of 9% and 24% for predicting no change"}}, "atoms_in_the_cell": {"Ge": 19, "S": 14, "Se": 45, "Si": 22}, "density_g_per_cm3": 3.564, "youngs_modulus_gpa": 18.653, "mean_coordination": 2.8, "mean_bond_length_angstrom": 2.361, "formation_energy_ev_per_atom": -0.329, "static_dielectric_constant": 10.052, "refractive_index": 2.449, "tauc_gap_ev": 1.985, "bulk_modulus_gpa": 15.287, "shear_modulus_gpa": 7.193, "electronic_dielectric_constant": 6.162, "hse06_gap_between_levels_at_gamma_ev": 1.629, "failures": [], "structure_from_the_learned_potential": {"cubic_cell_side_angstrom": 14.023, "positions_angstrom": {"Ge": [[11.474, 1.219, 10.548], [8.366, 3.955, 0.797], [1.704, 2.149, 2.967], [3.308, 2.781, 10.937], [11.857, 6.0, 6.262], [4.722, 1.083, 7.213], [6.853, 5.853, 9.269], [5.309, 2.631, 2.818], [5.455, 10.543, 3.156], [5.058, 2.82, 9.054], [6.613, 10.437, 9.348], [4.879, 0.821, 4.636], [5.976, 11.787, 6.724], [0.98, 10.001, 8.712], [5.821, 8.201, 8.681], [12.189, 9.083, 9.726], [3.159, 3.012, 13.591], [6.048, 12.969, 9.894], [9.204, 1.73, 12.701]], "S": [[8.004, 13.119, 11.169], [13.255, 2.27, 9.126], [6.668, 9.615, 11.524], [12.915, 12.168, 4.396], [0.903, 10.118, 0.283], [6.939, 10.945, 1.331], [7.558, 3.159, 6.233], [10.295, 2.443, 0.795], [13.742, 10.664, 10.826], [0.347, 6.55, 13.253], [12.429, 4.343, 11.931], [12.241, 1.375, 3.333], [3.807, 12.931, 7.576], [0.893, 3.006, 13.742]], "Se": [[10.724, 12.929, 1.52], [10.879, 4.878, 8.303], [10.005, 4.273, 4.191], [4.064, 8.465, 13.612], [8.965, 10.358, 8.793], [3.419, 3.813, 4.075], [2.114, 0.697, 10.545], [2.58, 14.014, 4.236], [11.254, 12.981, 9.208], [6.103, 12.73, 4.401], [6.782, 2.256, 13.567], [9.181, 4.32, 12.369], [3.606, 1.386, 1.356], [1.881, 4.681, 10.577], [0.515, 5.432, 2.869], [3.273, 7.541, 3.094], [6.542, 5.849, 3.867], [10.772, 1.39, 6.749], [3.575, 11.85, 1.435], [13.462, 4.063, 5.976], [3.813, 5.165, 0.488], [8.488, 6.753, 6.64], [10.582, 11.164, 12.202], [7.321, 2.492, 9.914], [3.693, 8.329, 9.823], [5.001, 8.281, 6.351], [10.438, 9.55, 1.666], [7.814, 9.466, 4.25], [5.62, 5.431, 11.599], [0.286, 13.352, 7.484], [13.546, 8.786, 3.595], [7.045, 13.777, 7.699], [2.351, 2.419, 7.177], [3.399, 11.415, 11.786], [1.641, 7.156, 6.28], [0.411, 13.59, 1.301], [8.624, 0.842, 3.772], [10.901, 7.679, 12.352], [7.85, 7.442, 0.691], [4.989, 4.89, 7.931], [0.251, 7.6, 9.525], [12.965, 0.09, 12.148], [12.875, 9.744, 7.281], [2.112, 10.727, 5.523], [11.33, 5.851, 1.233]], "Si": [[13.593, 7.476, 7.292], [12.299, 12.22, 11.161], [9.333, 2.391, 5.298], [8.174, 9.355, 1.92], [6.854, 7.615, 5.282], [2.13, 12.903, 6.239], [10.377, 0.976, 2.361], [9.47, 11.896, 10.35], [1.194, 7.297, 4.052], [1.335, 11.559, 1.803], [12.067, 3.186, 7.455], [2.769, 5.384, 2.49], [12.292, 6.076, 13.174], [10.116, 7.631, 0.483], [12.641, 13.405, 2.666], [7.025, 3.751, 11.771], [0.498, 10.842, 3.875], [4.58, 9.43, 11.601], [2.955, 10.41, 13.759], [8.113, 4.972, 5.26], [0.499, 4.584, 12.369], [1.129, 1.217, 8.566]]}}, "structure_relaxed_by_dft": {"cubic_cell_side_angstrom": 14.088, "positions_angstrom": {"Ge": [[11.418, 1.175, 10.458], [8.049, 3.859, 0.859], [1.858, 2.281, 3.123], [3.493, 2.35, 10.991], [11.876, 6.141, 6.214], [5.103, 0.984, 7.105], [6.765, 5.349, 9.338], [5.404, 2.638, 2.853], [5.526, 10.53, 3.112], [4.15, 2.861, 8.557], [6.465, 10.635, 9.46], [5.028, 0.752, 4.601], [5.985, 11.795, 6.715], [1.057, 9.877, 8.834], [5.989, 8.21, 8.774], [12.228, 9.159, 9.854], [3.344, 3.199, 13.753], [6.159, 13.315, 9.979], [9.376, 1.81, 12.93]], "S": [[8.197, 13.389, 11.119], [13.224, 2.331, 9.099], [6.599, 9.746, 11.625], [12.843, 12.097, 4.233], [0.847, 10.175, 0.285], [6.99, 10.911, 1.267], [7.517, 3.219, 6.233], [10.226, 2.647, 0.997], [13.824, 10.718, 10.906], [0.463, 6.523, 13.281], [12.538, 4.239, 12.214], [12.323, 1.376, 3.377], [3.864, 13.045, 7.534], [1.02, 3.104, 0.043]], "Se": [[10.773, 13.142, 1.41], [10.9, 5.011, 8.281], [9.988, 4.347, 4.234], [3.954, 8.435, 13.639], [8.823, 10.517, 8.78], [3.633, 3.848, 4.251], [1.953, 0.502, 10.281], [2.721, 14.085, 4.209], [11.373, 12.971, 9.171], [6.213, 12.716, 4.368], [6.802, 2.008, 13.583], [9.044, 4.322, 12.579], [3.624, 1.451, 1.506], [1.994, 4.422, 10.843], [0.762, 5.49, 2.939], [3.374, 7.717, 3.336], [6.546, 5.966, 3.9], [10.75, 1.491, 6.801], [3.571, 11.86, 1.352], [13.367, 4.11, 5.86], [4.232, 5.254, 0.861], [8.446, 6.807, 6.722], [10.619, 11.154, 12.127], [7.202, 2.618, 9.819], [3.766, 8.166, 9.881], [5.104, 8.547, 6.413], [10.533, 9.658, 1.634], [7.844, 9.521, 4.21], [5.541, 5.264, 11.669], [0.211, 13.575, 7.162], [13.677, 8.798, 3.644], [7.154, 13.854, 7.656], [2.139, 2.653, 7.107], [3.279, 11.347, 11.744], [1.67, 7.236, 6.433], [0.459, 13.673, 1.324], [8.71, 0.817, 3.858], [11.064, 7.62, 12.459], [8.038, 7.42, 0.734], [4.878, 4.952, 7.749], [0.189, 7.582, 9.648], [12.91, 0.107, 12.145], [12.977, 9.769, 7.399], [2.066, 10.825, 5.549], [11.612, 6.001, 1.374]], "Si": [[13.632, 7.48, 7.373], [12.371, 12.261, 11.161], [9.317, 2.465, 5.332], [8.276, 9.386, 1.885], [6.87, 7.715, 5.338], [2.189, 13.031, 6.188], [10.444, 1.063, 2.412], [9.507, 11.993, 10.312], [1.288, 7.36, 4.191], [1.34, 11.611, 1.784], [12.062, 3.289, 7.451], [3.054, 5.528, 2.711], [12.489, 6.055, 13.327], [10.31, 7.666, 0.536], [12.695, 13.505, 2.615], [6.943, 3.562, 11.806], [0.489, 10.891, 3.87], [4.531, 9.382, 11.632], [2.889, 10.407, 13.759], [8.091, 5.059, 5.298], [0.584, 4.466, 12.58], [0.98, 1.273, 8.44]]}}, "run_times": ["melt and quench on a learned NEP in LAMMPS, and an anneal on PET-MAD-S 1.6, 6 runs (100 atoms): 760 to 1,229 s each on 4 vCPUs (AMD EPYC, Intel Xeon).", "r²SCAN+rVV10 relaxation in VASP, 6 runs (100 atoms): 647 to 1,051 s each on 16 vCPUs (AMD EPYC).", "r²SCAN response to a field in VASP, 3 runs (100 atoms): 1,634 to 2,066 s each on 16 vCPUs (AMD EPYC).", "r²SCAN+rVV10 force constants in VASP, 3 runs (100 atoms): 495 to 688 s each on 16 vCPUs (AMD EPYC, Intel Xeon).", "r²SCAN+rVV10 elastic constants in VASP, 6 runs (100 atoms): 790 to 1,289 s each on 16 vCPUs (AMD EPYC, Intel Xeon).", "HSE06 levels in VASP, 4 runs (100 atoms): 121 to 217 s each on 16 vCPUs (AMD EPYC, Intel Xeon).", "r²SCAN optical spectrum in VASP, 4 runs (100 atoms): 442 to 619 s each on 16 vCPUs (AMD EPYC, Intel Xeon).", "r²SCAN response to a field in VASP, with no result: 126 s on 16 vCPUs (AMD EPYC)."]}